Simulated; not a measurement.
{"formula": "NaClO3", "space_group": "P2_13", "property": "relaxed structure and ground state", "method": {"name": "optB88-vdW", "program": "VASP 6.6.1", "in_general": "The crystal is relaxed with density functional theory in VASP, a plane-wave PAW code, using optB88-vdW, a nonlocal van der Waals functional, with spin. DFT starts from a learned potential's guess (PET-MAD or PET-OMat) where that lies near the starting structure, and from the starting structure too where the guess goes far. A few collinear magnetic orders are tried wherever a moment survives, and the relaxation keeps the starting symmetry unless such an order lowers it. All this is at 0 K, for perfectly ordered crystals, without zero-point energy, spin–orbit coupling or a Hubbard U. VASP gives the energies, forces and stresses, and our own optimiser moves the atoms and the cell, with the stress corrected for the finite cutoff."}, "values": {"volume_Å3_per_atom": 14.03, "density_g_per_cm3": 2.52, "formation_energy_eV_per_atom": -0.798, "band_gap_eV": 5.49, "least_direct_gap_eV": 5.49, "magnetic_order": "none"}, "structure": {"cell": {"a": 6.546}, "sites": [["Na", "4a", 0.0692, 0.0692, 0.0692], ["Cl", "4a", 0.415, 0.415, 0.415], ["O", "12b", 0.0028, 0.2013, 0.4046]], "relaxed_in": "optB88-vdW", "starting_structure": "a measured one from the Crystallography Open Database", "before_relaxation": {"space_group": "P2_13", "cell": {"a": 6.57}, "sites": [["Na", "4a", 0.064, 0.064, 0.064], ["Cl", "4a", 0.417, 0.417, 0.417], ["O", "12b", 0, 0.197, 0.408]]}}, "measured": ["Measured at an unlisted temperature: a = 6.570 Å (Zeitschrift für Kristallographie 71, 517, 1929; COD 1010216). Cells that old were often given in kX units, and so may be 0.2% too short. The relaxed volume is 1.1% smaller. In the measured cell, the relaxed fractional coordinates put every atom within 0.06 Å of its measured place."], "notes_on_the_results": {"notes": ["Relaxed NaClO₃: space group P2_13, 20 atoms in the primitive cell, 14.03 Å³ per atom, 2.52 g/cm³", "Neighbours: Na has 6 O (3 at 2.40 and 3 at 2.46 Å) [NaO₆ octahedron, angles 84 to 105°]. Cl has 3 O at 1.52 Å. O has 1 Cl at 1.52 Å and 2 Na at 2.40 and 2.46 Å.", "Formation energy: −0.798 eV per atom, from bcc Na (space group Im-3m), Cl₂ molecules and O₂ molecules.", "Magnetism: no moments survive from a start with parallel spins.", "Band gap (optB88-vdW): 5.49 eV, direct, at a point near k = (0.4, 0, 0). Here k is in the reciprocal axes of the conventional cell."]}, "run_times": {"this_calculation": ["VASP, optB88-vdW single point, 2 runs (20 atoms): 38 s (5×5×5 k-mesh) and 44 s (3×3×3 k-mesh, spin-polarised, light settings) on 32 vCPUs.", "The learned potential PET-OMat, finite-difference Hessian to precondition DFT's relaxation (20 atoms): 10 s on 4 vCPUs (Intel Xeon).", "VASP, optB88-vdW relaxation (20 atoms, 3×3×3 k-mesh, 3 steps): 58 s on 32 vCPUs (AMD EPYC).", "VASP, optB88-vdW single point with band energies (20 atoms, 32 k-points, bands at 52 k-points): 92 s on 32 vCPUs (Intel Xeon).", "Together these used 2.1 vCPU-hours."]}}